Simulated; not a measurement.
{"formula": "MnCr2Se6", "space_group": "C2/m", "property": "lattice thermal conductivity", "of": {"temperature_K": 300}, "method": {"name": "the phonons' Boltzmann equation with three-phonon, four-phonon and isotope scattering but none by electrons or spins, and wave-like tunnelling between branches, on forces from r²SCAN+rVV10", "program": "The DFT code, phono3py 4.13 and FourPhonon 1.3, with our own scripts for the force constants", "known_error": "In our test on six metals, against the lattice's part in published calculations that have the electrons' scattering, three came within 15% and three were about 2 to 4 times too high, and four carbides and nitrides that we checked for their high values were 4 to 9 times too high."}, "notes": ["The crystal is taken as perfectly ordered, and any mixing of its elements on one kind of site, as in a solid solution, would usually lower the conductivity, and greatly if their masses differ widely.", "The conductivity is a mean over directions, for the perfect lattice as it is at 0 K, whether or not that survives to this temperature.", "The force constants were fitted to the forces in 158 randomly displaced supercells, without the long-range forces of Born charges, which need a gap.", "Across weak bonds the value is the least sure: in three layered crystals, other random supercells moved it by 11 to 24%, and the ratio of the best direction to the worst by up to 37%.", "The forces are those of the ferromagnetic state that was calculated, at 0 K. Heat that the spins carry is left out, and so is their scattering of phonons. That scattering would lower the lattice's part, above all where the spins are disordered.", "The strongest bonds set the cubic forces' share, which says little of a loosely held atom.", "The carriers' medians are weighted by the heat that each mode carries, and that of the free path needn't be the product of the other two. These medians follow whichever modes still carry the heat, so more scattering can raise them.", "The carriers' speed along a direction is only its part that way, and the figures that name no direction are of the mean.", "Branches are counted from the lowest at each wavevector.", "The phonons' mesh has 1,050 wavevectors, and a listed mode's share of the heat is that of all its equivalent wavevectors together. The modes nearest Γ also stand for the longer waves that the mesh misses, so their shares, and those of the lowest frequencies, depend on the mesh.", "Tunnelling between branches is in the conductivity, and is left out of the shares of the heat and of the medians.", "The grains' walls are taken to scatter every phonon. The values by axis within one grain include tunnelling.", "An element's sites are numbered in the order in which the structure lists them.", "The heat capacity and the diffusivity too are the vibrations' alone.", "The supercells' electrons are smeared by 0.2 eV, which weakens any anomaly that comes from the Fermi surface.", "Wavevectors q are in the reciprocal axes of the conventional cell.", "The remaining notes are on the crystal's structure and ground state.", "Without a U, r²SCAN+rVV10 can turn an insulating sulfide or selenide with moments into a metal, as r²SCAN did GaV₄S₈ in our tests, though most such metals had no gap in HSE06 either.", "r²SCAN+rVV10 can give a metal moments that are too large, or that the real one lacks, and can choose the wrong order."], "caution": "Some of these results are doubtful; see the notes after them.", "structure": {"cell": {"a": 12.906, "b": 3.535, "c": 8.343, "beta": 104.61}, "sites": [["Mn", "2a", 0, 0, 0], ["Cr", "4i", 0.3315, 0, 0.6628], ["Se", "4i", 0.0285, 0, 0.3052], ["Se", "4i", 0.3072, 0, 0.3591], ["Se", "4i", 0.3628, 0, 0.9713]], "relaxed_in": "r²SCAN+rVV10", "starting_structure": "a calculated one from the Alexandria database"}, "values": {"conductivity_W_per_m_K": 6.6, "conductivity_by_axis_W_per_m_K": {"a": 3.4, "b": 10, "c": 4.9}, "principal_conductivities_W_per_m_K": [2.1, 7.4, 10], "isotopically_pure_conductivity_W_per_m_K": 6.7, "conductivity_in_100_nm_grains_W_per_m_K": 4.4, "conductivity_by_axis_within_one_100_nm_grain_W_per_m_K": {"a": 2.2, "b": 7.0, "c": 3.3}, "frequency_below_which_heat_is_carried_in_100_nm_grains_cm-1": {"50%": 58, "90%": 106}, "percent_of_heat_by_the_lowest_three_branches_in_100_nm_grains": 64, "lattice_thermal_diffusivity_mm2_per_s": 3.4, "isochoric_heat_capacity_MJ_per_m3_K": 1.91, "heat_carriers": {"median_free_path_nm": 43, "median_speed_km_per_s": 2.0, "median_lifetime_ps": 20, "percent_of_heat_capacity_that_carries_half_the_heat": 2.5}, "heat_carriers_along_the_best_direction": {"median_speed_km_per_s": 1.8, "median_lifetime_ps": 18, "percent_of_heat_capacity_that_carries_half_the_heat": 1.8}, "heat_carriers_along_the_worst_direction": {"median_speed_km_per_s": 0.96, "median_lifetime_ps": 28, "percent_of_heat_capacity_that_carries_half_the_heat": 0.73}, "frequency_below_which_heat_is_carried_cm-1": {"50%": 50, "90%": 94}, "percent_of_heat_by_frequency_cm-1": {"0 to 20": 9, "20 to 40": 28, "40 to 60": 28, "60 to 80": 19, "80 to 100": 9, "100 to 120": 3, "over 120": 5}, "percent_of_heat_by_branch": {"1": 22, "2": 23, "3": 27, "4": 9, "5": 6, "6": 3, "7 to 27": 9}, "modes_that_carry_the_most_heat": [{"branch": 3, "at": "q = (0, 1/15, 0)", "equivalent_wavevectors": 2, "frequency_cm-1": 27, "speed_km_per_s": 4.2, "lifetime_ps": 72, "percent_of_heat": 1.8}, {"branch": 3, "at": "q = (0, 1/15, 1/7)", "equivalent_wavevectors": 4, "frequency_cm-1": 34, "speed_km_per_s": 4.0, "lifetime_ps": 50, "percent_of_heat": 1.8}, {"branch": 3, "at": "q = (1/5, 0, 0)", "equivalent_wavevectors": 2, "frequency_cm-1": 17, "speed_km_per_s": 3.5, "lifetime_ps": 120, "percent_of_heat": 1.5}, {"branch": 3, "at": "q = (1/5, 1/15, 0)", "equivalent_wavevectors": 4, "frequency_cm-1": 33, "speed_km_per_s": 4.0, "lifetime_ps": 42, "percent_of_heat": 1.5}, {"branch": 3, "at": "q = (1/5, 1/15, −1/7)", "equivalent_wavevectors": 4, "frequency_cm-1": 31, "speed_km_per_s": 3.6, "lifetime_ps": 50, "percent_of_heat": 1.4}, {"branch": 2, "at": "q = (0, 0, 1/7)", "equivalent_wavevectors": 2, "frequency_cm-1": 12, "speed_km_per_s": 2.3, "lifetime_ps": 150, "percent_of_heat": 1.1}, {"branch": 3, "at": "q = (0, 0, 1/7)", "equivalent_wavevectors": 2, "frequency_cm-1": 24, "speed_km_per_s": 4.1, "lifetime_ps": 42, "percent_of_heat": 0.9}, {"branch": 3, "at": "q = (1/5, 1/15, 1/7)", "equivalent_wavevectors": 4, "frequency_cm-1": 45, "speed_km_per_s": 3.9, "lifetime_ps": 32, "percent_of_heat": 0.9}], "heat_capacity_weighted_anharmonic_linewidth_percent_of_frequency": 1.0, "cubic_forces_at_classical_thermal_displacements_percent_of_harmonic": 19, "four_phonon_percent_of_heat_carrying_phonons_scattering": 6, "tunnelling_percent_of_conductivity": 2}, "ground_state": {"method": "r²SCAN+rVV10", "program": "dft", "energy_above_hull_meV_per_atom": 17, "magnetic_order": "ferromagnetic"}, "notes_on_the_results": {"notes": ["Its phonons live so long that scattering by electrons, which is left out, may well dominate. So the conductivity may be several times too high, and fall too fast with temperature.", "The direction of the lowest principal value lies 29° from a.", "In r²SCAN+rVV10 the crystal has no gap, or one of under 0.1 eV. Heat that electrons carry, which is most of a good metal's, is left out, and so is their scattering of phonons. In our test, InAs, InSb and black phosphorus, whose calculated gaps are under 0.1 eV, came within 13% of their measured conductivities. Cu, TiC and θ-TaN came within 15% of the lattice's part in published calculations that have that scattering, but W was 4 times as high. Al was about 2 to 3.5 times as high as published even without it. TiN, HfN, TaC and NbC, which were checked for their high values, were 4 to 9 times as high as published lattice parts.", "The conductivity would be 8% higher without four-phonon scattering, and 5% lower in the relaxation-time approximation.", "Our own correction for the longest sound waves, which phono3py's mesh samples poorly, gives 7% of the conductivity.", "By the fitted force constants, the lowest optical mode at Γ is 69 cm⁻¹, moving the atoms mostly along a, with 74% of its kinetic energy on Se (39% on Se1 and 35% on Se2) and 26% on Cr; and the lowest mode of the waves that double the cell, at q = (1, 0, 1/2), is 30 cm⁻¹, with 75% of its kinetic energy on Se (25% on Se1 and 25% on Se3) and 16% on Cr. Under 40 cm⁻¹ the fit can be off by tens of cm⁻¹, and can hide a weak instability. A mode can be low because its atoms are heavy, so these shares needn't show which atom is held most loosely.", "A separate calculation of its harmonic spectrum, by frozen waves, found no imaginary mode at its own wavevectors."]}, "run_times": {"this_property": ["Drawing of randomly displaced supercells: 1 s on 4 vCPUs (Intel Xeon).", "r²SCAN+rVV10 single point, 162 runs (spin-polarised): from 21 s (27 atoms, 36 k-points) to 2.2 min (45 atoms, 24 k-points) on 16 vCPUs, summing to 2.6 h.", "phono3py and FourPhonon, phonon Boltzmann transport with three-phonon scattering and randomly sampled four-phonon processes, after a fit of force constants to given forces (9 atoms, 1,050 three-phonon q-points): 5.4 min on 16 vCPUs (AMD EPYC).", "Together these used 44 vCPU-hours."]}}